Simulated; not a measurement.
{"title": "A matched pair for the selective deposition of HfO₂: Hf(MeCp)₂Me(OMe), with no inhibitor, on Cu(111) and on ZrO₂", "precursor": "Hf(MeCp)₂Me(OMe) [methoxo(methyl)bis(methylcyclopentadienyl)hafnium]", "series": ["Selective deposition: each precursor, with no inhibitor, on two surfaces. The first is bare Cu(111), and the second is hydroxylated monoclinic ZrO₂(-111), with 4.5 bridging OH per nm²", "Selective deposition: Hf(MeCp)₂Me(OMe) [methoxo(methyl)bis(methylcyclopentadienyl)hafnium], with no inhibitor, on two surfaces. The first is bare Cu(111), and the second is each member in turn"], "method": "Plane-wave PAW DFT, on periodic slabs. Learned potentials quenched any glass and proposed the poses and paths, and r²SCAN+rVV10 refined the lowest, so it gives the structures, bond lengths and charges. The other functionals' energies are single points on those structures, with hybrids only where the slab has a gap. A lower pose or path may exist, and only a few sorts of first reaction were searched.", "known_errors": "Such calculations failed our test of whether they predict a measured selectivity. A kinetic rule, which we fixed beforehand, turned their energies into a call of growth on one surface, on the other, or with no selectivity. It was right for 22 of 50 published cases (44%), where always saying “no selectivity” is right for 25. Of the 25 selective cases it got 6 and had 3 backwards, and it called 9 of the other 25 selective. Where all the functionals agreed it was right for 19 of 38. On 24 further cases it got 11, as does that same guess. This tests the slabs, the energies and that rule together, and says nothing of any one energy's accuracy. The simpler comparisons of rates that are given here weren't tested themselves, and neither they nor the methods' agreement should be read as a forecast of whether or where a film grows. Each surface is one small, ideal patch, which is taken to stay as it is. A rate is that of the most reactive site that was found, however scarce, so a face with few such sites can seem as reactive as one with many. Steps, grain boundaries, dirt, later reactions, the precursor's decomposition in the gas and the growth of nuclei are left out, so a ratio of first steps' rates isn't a film's selectivity. This method's transition states missed our check against measurements: r²SCAN+rVV10 put 18 of 19, mostly of small molecules on silicon and metals, lower against the gas than experiments do, and was off by 0.38 eV on average (76% of their mean size, or 3.7 decades in a rate at 250 °C), and rev-vdW-DF2 by 0.30 eV (59%). A second check judged r²SCAN+rVV10's mean errors by pass marks that we fixed beforehand. Its measurements are mostly of small molecules, and its desorptions mostly of weakly bound ones, near 200 K. The 55 free-energy barriers to desorption from metals were 22% off, mostly too high, which passes, but is no better than guessing one value for all (rev-vdW-DF2 was 30% off, mostly too low, and misses). Without Au and Ag r²SCAN+rVV10's error is 32%, which would miss. The 31 on bare oxides and graphite were 18% off, which passes (rev-vdW-DF2 was 29% off, and misses). The 20 prefactors of desorption were 1.5 decades off, mostly too high, which only just passes, but is no better than guessing one value for all. The 16 free-energy barriers to a first reaction on metals were 26% off, mostly too low, which misses (rev-vdW-DF2 was 26% off, mostly too low, and misses). The 14 free-energy barriers to a layer's decomposition on metals were 51% off, mostly too high, which misses, and is no better than guessing one value for all (rev-vdW-DF2 was 50% off, and misses). The worst was four times too high, in a perfect layer that left its fragments no free site, and 3 more layers gave no value. The 10 chances that a precursor reacts at a collision were 4.2 decades off, too high in 8, which misses, and is no better than guessing one value for all (rev-vdW-DF2 was 4.0 decades off, too high in 8, and misses). About half of those references are our estimates from the dose that saturates a face, whereas the calculation is for its best site. The 12 chances that H₂ or CH₄ reacts at a collision with a metal were 1.6 decades off, too high in 12, which passes (rev-vdW-DF2 was 1.0 decades off, too high in 10, and passes). The 43 full layers' densities were 27% off, which misses. On metals the outcome was right for 42 of 43 molecules that react on heating, and 18 of 27 that leave whole, which misses. Another 5 of its slowest cases hadn't ended. No rate was checked for a precursor of Mo, Ru or Hf, on a native oxide, or for any precursor on a layer.", "definitions": "Energies are electronic ones, in eV, with no zero-point term. A binding energy, a top and a reaction energy count from the surface and the molecule apart, and are negative where they lie lower. A reaction's top is its highest saddle, or what stands in for one, and its products may lie higher still. Its barrier is that top above the whole molecule's bound state, as it's given. No barrier was searched between that state and the gas or a path's start, so the desorption barrier is taken as the binding's size. A reaction's values are those of the site where its path was followed, and its product may lie lower at another. A table of the fastest reaction's rates takes each method's own fastest at each temperature. A star marks what is bound to the surface, and ·H a molecule or ligand that has taken up a hydrogen.", "rates": {"about": "Rates are by transition-state theory, from each named method's energies on r²SCAN+rVV10's structures, with a value for each temperature. The spread is the range of the methods' logarithms. rev-vdW-DF2 and optB88-vdW are close kin, so their agreement shows little. Gases are ideal, with their translation, rigid rotation, symmetry number and spin. Calculated vibrations are r²SCAN+rVV10's harmonic ones, of the whole molecule and of the surface's light atoms that it engages. A small imaginary one counts as real, and any under 50 cm⁻¹ is raised to that. Estimated vibrations come from a rule of ours, which turns a gas's rigid motions into soft vibrations and is fitted to calculated ones, so their prefactors are only typical ones. On 919 calculated states, most of them outside that fit, it misses the free energy's thermal part by 12% on average (about 13-fold in a rate at 280 °C), and by far more with bulky ligands, so it's shifted to match a like calculated state where there is one. Every site is taken to cover 0.2 nm², to match the calculated one, to ignore its neighbours and to trap each molecule that strikes it while it's empty. Desorption follows from that by detailed balance. “At once” marks a constant over kT/h, about 10¹³ s⁻¹, where this theory fails and no spread is given. A reaction's rate is how fast an unreacted site is converted for good, if that were its only reaction. A product can fall back until its by-product leaves, or until a further step uses it up, which is assumed to take a second. Only the time that a site spends unreacted is counted, so a rate can exceed that step's. An H atom that splits off an arriving molecule on a metal is assumed not to return. The rate includes the wait for a molecule, so it can't exceed the collisions, and methods that all reach that limit may still differ on the barrier. Tunnelling, other conformers and a weakly bound molecule's free gliding are left out, so the spread isn't the whole error. These are single steps on an ideal face, and not rates of growth.", "celsius": [150, 250, 350], "pressures_Pa": {"precursor": 10}}, "surfaces": {"Cu(111)": {"is": "bare Cu(111)", "work_function_eV": {"r²SCAN+rVV10": 4.94}}, "ZrO₂": {"is": "hydroxylated monoclinic ZrO₂(-111), with 4.5 bridging OH per nm²", "note": "Every OH bridges two Zr, whereas half of those on the like face of HfO₂ are terminal, so the two differ in their sites as well as their cation.", "slab's_band_edges_from_the_vacuum_eV": {"r²SCAN+rVV10": {"highest_filled": -6.52, "lowest_empty": -2.09}, "HSE06-D3(BJ)": {"highest_filled": -7.22, "lowest_empty": -1.67}}}}, "precursor_on_the_clean_surfaces": {"Cu(111)": {"cell": "1.48 nm², 108 atoms before the gas, 3×3 k-points and 540 eV", "whole_molecule": {"held_by": "no bond or hydrogen bond, going by distances", "shortest_distances_Å": {"its H to the face's Cu": 1.98}, "bader_charge_of_the_bound_molecule_e": 0.03, "binding_energy_eV": {"r²SCAN+rVV10": -1.19, "rev-vdW-DF2": -0.87, "optB88-vdW": -1.08, "spread": "0.32 eV (27%)"}, "vibrations": "calculated", "desorption": {"log10_prefactor_per_second_at_250_C": 18.1, "log10_rate_constant_per_second": {"r²SCAN+rVV10": [4.6, 7.2, 9.0], "rev-vdW-DF2": [8.3, 10.2, 11.5], "optB88-vdW": [5.9, 8.3, 9.8], "spread": [3.7, 3.0, 2.5]}}}, "fastest_reaction_by_r²SCAN+rVV10_at_250_C": {"equation": "Hf(MeCp)₂Me(OMe) → C₁₄H₁₉HfO* + H*, by C–H scission", "doubts": ["Some of these results are doubtful; see the notes after them."], "sort": "scission of one of its C–H bonds", "lengths_at_its_top_Å": {"C–H, parting": 1.7}, "bader_charge_of_the_gas's_atoms_at_its_end_e": -0.62, "reaction_energy_eV": {"r²SCAN+rVV10": -1.23, "rev-vdW-DF2": -0.53, "optB88-vdW": -0.6, "spread": "0.70 eV (57%)"}, "vibrations": "calculated", "log10_prefactor_per_second_at_250_C": 10.9, "notes_on_the_results": {"doubts": ["By r²SCAN+rVV10 at 250 °C its H could return within a second, so its rate holds only if that H is carried off.", "Its reaction energy is that of a lower form of the product, to which no way was calculated."]}}, "other_reactions": [{"equation": "Hf(MeCp)₂Me(OMe) → Hf(MeCp)₂(OMe)* + Me*", "doubts": ["Some of these results are doubtful; see the notes after them."], "r²SCAN+rVV10": {"reaction_energy_eV": -1.2}, "notes_on_the_results": {"doubts": ["Its top is a constrained structure, and no saddle.", "At 250 °C its product mostly falls back."]}}]}}, "comparison": {"about": "These are calculated steps on ideal slabs, and no forecast of whether or where a film grows, even where the methods agree. A rule that we built on such steps called 22 of 50 published cases of selective deposition rightly (44%), where always saying “no selectivity” gets 25. What follows comes from the same states as the rates above. The precursor's uptake is how often an empty site gains it for at least a second. Where the bound molecule stays that long, every collision is assumed to count, less any that a calculated saddle before that state turns back. Otherwise it's the collisions times the chance of its likeliest reaction that leaves its central atom there. It has a range where a product can fall back or carry that atom off, or where the whole molecule, if it ignored its neighbours, would fill most sites but leaves within a second, as the further step that uses that state up takes a second or no time. Where r²SCAN+rVV10 has a by-product leave within that second, its calculated exit is the further step, and gives no range.", "log10_of_the_precursor's_uptake_on_Cu(111)_over_that_on_ZrO₂": {"r²SCAN+rVV10": ["-5.3 to -0.1", "-5.9 to -0.9", "-5.7 to -1.5"], "rev-vdW-DF2": ["-11.1 to -2.8", "-8.9 to -2.2", "-7.3 to -1.7"], "optB88-vdW": ["-10.3 to -2.1", "-9.7 to -3.0", "-8.8 to -3.3"], "spread": [5.8, 3.8, 3.1]}, "at_250_C": "By r²SCAN+rVV10, on Cu(111) the precursor is taken up by reacting (Hf(MeCp)₂Me(OMe) → C₁₄H₁₉HfO* + H*, by C–H scission), at about 10^-2 s⁻¹, or at very roughly 10^3 s⁻¹ if the product of another path (Hf(MeCp)₂Me(OMe) → Hf(MeCp)₂(OMe)* + Me*), which can fall back, is used up at once. On Cu(111) that holds only if the H that it loses doesn't return. On ZrO₂ the precursor is taken up by reacting (O–H* + Hf(MeCp)₂Me(OMe) → O–Hf(MeCp)₂Me* + MeOH), at about 10^4 s⁻¹. Its calculated uptake is left undecided between the two by r²SCAN+rVV10, but at least tenfold faster on ZrO₂ by rev-vdW-DF2 and optB88-vdW."}, "run_times": {"about": "Measured hours of all the calculations that this pair draws on, most of which other records share. A card is a GPU.", "programs": ["dft", "dft", "PET-MAD-S 1.6.0", "dft-python", "simple-dftd3 1.7"], "r²SCAN+rVV10": {"core_hours": 1819.15}, "rev-vdW-DF2": {"core_hours": 76.39}, "optB88-vdW": {"core_hours": 63.09}, "HSE06-D3(BJ)": {"core_hours": 33.38, "card_hours": 0.04}, "ωB97M-V": {"core_hours": 114.48, "card_hours": 0.02}, "searches, and other runs": {"core_hours": 318.86, "card_hours": 0.14}}}